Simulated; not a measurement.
{"formula": "BaCaGeO4", "space_group": "P2_1/m", "property": "Bader charges", "method": {"name": "r²SCAN, with Bader's analysis of the density", "program": "our DFT code", "known_error": "In our tests on over 100 crystals, our DFT code's and VASP's mean charges of an element differed by 0.01 e in the median, and by about 0.3 e at most, in perchlorates, where our DFT code's match a calculation with all the electrons."}, "notes": ["A Bader charge is not an oxidation state: in a salt it's usually smaller, and in an alloy it also counts how the atoms share the space.", "Our own script averages the atoms' charges, and gives any maximum of the density on a bond between two like atoms of a non-metal or metalloid to those atoms.", "The remaining notes are on the crystal's structure and ground state.", "The gap in r²SCAN is typically 20 to 30% too narrow, by our tests."], "structure": {"cell": {"a": 5.714, "b": 5.837, "c": 7.109, "beta": 108.07}, "sites": [["Ba", "2e", 0.2133, 0.25, 0.4312], ["Ca", "2e", 0.3042, 0.25, 0.9625], ["Ge", "2e", 0.7536, 0.25, 0.8271], ["O", "2e", 0.9375, 0.25, 0.6685], ["O", "2e", 0.9496, 0.25, 0.0695], ["O", "4f", 0.456, 0.5179, 0.2171]], "relaxed_in": "r²SCAN", "starting_structure": "a calculated one from the Alexandria database"}, "values": {"mean_charges_e": {"Ba": 1.62, "Ca": 1.6, "Ge": 2.34, "O": -1.39}, "mean_basin_volumes_Å3": {"Ba": 25.1, "Ca": 12.2, "Ge": 7.8, "O": 16.9}}, "ground_state": {"method": "r²SCAN", "program": "our DFT code", "energy_above_hull_meV_per_atom": 64, "magnetic_order": "none"}, "run_times": {"this_property": ["Our DFT code, r²SCAN single point with Bader charges (14 atoms, 200 k-points): 13 s on 16 vCPUs (AMD EPYC)."]}}